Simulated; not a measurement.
{"formula": "HfIrZn", "space_group": "Cmcm", "property": "optical response and colour of a metal", "method": {"name": "r²SCAN", "program": "dft", "known_error": "In our tests on 21 metals, its reflectance near 633 nm missed the measured one by 4 percentage points in the median, but by 19 to 28 in copper, TiN and AuAl₂, and in an earlier test by 38 in VN."}, "notes": ["The spectrum is that of independent particles, without local fields or spin–orbit coupling. The free electrons' damping isn't calculated, but taken as 0.1 eV. The transitions between bands are smeared by 0.1 eV, and their lifetimes, which would smooth peaks and dips, are left out.", "A reflectance is a flat surface's at normal incidence, and the colour is that of its mirror reflection in daylight. They and ε are means over polarisations. The film is free-standing and has that mean ε, and the sunlight is AM1.5G. The sphere is far smaller than the wavelength, and a value for a range is a mean over photon energy. The dip is the lowest clear local minimum from 390 to 750 nm, and its place is only rough.", "The lowest plasmon is taken as the first energy at which ε₁ rises through zero with an ε₂ under 2, or under 5 if that zero is sharp. The strongest peak of energy loss can lie far higher. Over 8 eV ε₁ often grazes zero, so the plasmon can be many eV wide, and another zero could have counted. Its energy hasn't been tested against measurement."], "structure": {"cell": {"a": 4.207, "b": 9.242, "c": 5.162}, "sites": [["Hf", "4c", 0, 0.2849, 0.25], ["Ir", "4c", 0, 0.6004, 0.25], ["Zn", "4a", 0, 0, 0]], "relaxed_in": "r²SCAN", "starting_structure": "a calculated one from the Open Quantum Materials Database"}, "values": {"unscreened_plasma_energy_of_free_electrons_eV": 5.12, "least_unscreened_plasma_energy_over_polarisations_eV": 3.56, "polarisation_of_plasmon_and_onset": "along a", "lowest_plasmon_eV": 14.19, "interband_onset_eV": null, "reflectance_percent": {"450 nm": 42, "550 nm": 41, "633 nm": 45, "650 nm": 47}, "permittivity_at_633_nm": {"ε1": 2.9, "ε2": 12}, "dip_in_reflectance": {"wavelength_nm": 410, "reflectance_percent": 39}, "interband_ε2": {"0.5 eV": 21, "0.75 eV": 25, "1 eV": 23, "1.25 eV": 18, "1.5 eV": 16, "2 eV": 12, "3 eV": 11, "5 eV": 12}, "colour_CIELAB": {"L*": 71, "a*": 3, "b*": 1, "C*": 3}, "sunlight_absorbed_by_an_opaque_piece_percent": 47, "daylight_through_a_10_nm_film_percent": 34, "width_of_hyperbolic_range_eV": 0.0, "absorption_of_a_small_sphere_in_water_um2_per_um3": {"400 to 700 nm": 16, "700 to 1350 nm": 6.7}, "mean_interband_ε2_from_800_to_2500_nm": 21}, "ground_state": {"method": "r²SCAN", "program": "dft", "energy_above_hull_meV_per_atom": 0, "magnetic_order": "none"}, "notes_on_the_results": {"notes": ["The free electrons' plasma energy is 5.12 eV (6.5 along a, 3.6 along b and 4.9 along c). The plasmon is given for light polarised along a, where the crystal conducts best. That polarisation's ε₁ first rises through zero at 2.13 eV, but with an ε₂ of 7.6 that is too damped to count as a plasmon. The lowest zero that is sharp, or has little loss, is the plasmon at 14.19 eV.", "Up to 8 eV, the mean ε₂ of the transitions between bands has a local peak of 15 at 3.9 eV. For light polarised along a, the ε₂ of the transitions between bands is already over 1 at 0.3 eV, the lowest energy that is looked at, so no onset is given. A clear window, in which it stays under 1 just above the plasmon, is looked for only where the plasmon lies under 5 eV.", "At 633 nm, by axis, ε is −3.0 + 7.9i along a, 6.8 + 13i along b and 4.8 + 17i along c. Depending on the polarisation, it reflects 48% along a, 41% along b and 47% along c, a contrast of 8 points by the unrounded values.", "The absorption of a small sphere of it in water has no strong, clear peak between 0.5 and 5 eV, but rises to 44 μm² per μm³ by 5 eV. The sphere's plasmon needs ε₁ near −3.5 and a small ε₂.", "From 1.17 eV to 2.13 eV, ε₁ is negative for one polarisation and positive for another, and that is the widest of several such stretches. But to count as hyperbolic it has to be larger in size than ε₂ in both, and no such range is 0.05 eV wide. Within that stretch it comes nearest at 1.91 eV, where ε is −4.0 + 8.1i along a, 6.1 + 13i along b and 4.7 + 17i along c."]}, "run_times": {"this_property": ["r²SCAN single point with independent-particle optics (6 atoms, 640 k-points, 51 empty bands): 19 min on 4 vCPUs (AMD EPYC)."]}}